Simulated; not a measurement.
{"formula": "CaAu2Sb", "space_group": "Fm-3m", "property": "relaxed structure and formation energy", "method": {"name": "r²SCAN", "program": "our DFT code", "known_error": "On compounds other than oxides and halides in our tests, it missed measured formation enthalpies by 0.06 eV per atom and volumes by 1.6% on average. Its competing phases and elements may have used any of our builds. Put on one zero, their energies agreed within 0.13 meV per atom in nine of ten, but about one magnetic run in fifty ended in another state."}, "notes": ["A learned potential took the relaxation's first steps, and DFT finished it. No distortion of lower symmetry was looked for, except any that an order of spins or orbitals brings, so the crystal may be unstable against one.", "The values with spin–orbit coupling rest on a further run, with no atom moved. All the others leave it out. In our tests on six compounds, our DFT code and VASP differed by 0.01 eV per atom on average in the coupling's effect on the formation energy.", "The hull is built from a list of measured and predicted phases of these elements, in the same method. Most of those were relaxed by a learned potential and then loosely by DFT, which in a few left the potential's cell as it was.", "In our tests the cohesive energies of 22 transition metals missed by 0.4 eV per atom on average, and a compound carries its elements' errors in proportion.", "The states at the Fermi level are averaged over about 0.1 eV.", "The formation energy is relative to fcc Ca, fcc Au and rhombohedral Sb.", "Our list of phases has no other structure of this formula, so none was compared."], "values": {"formation_energy_eV_per_atom": -0.534, "energy_above_hull_meV_per_atom": 160, "cohesive_energy_eV_per_atom": 3.4, "band_gap_eV": 0.0, "states_at_fermi_level_per_eV_per_atom": 0.48, "unenhanced_sommerfeld_coefficient_mJ_per_K2_per_mol_of_atoms": 1.14, "density_g_per_cm3": 10.52, "volume_Å3_per_atom": 21.94, "magnetic_order": "none", "formation_energy_with_spin_orbit_eV_per_atom": -0.517, "band_gap_with_spin_orbit_eV": 0.0, "states_at_fermi_level_with_spin_orbit_per_eV_per_atom": 0.51, "dimensions_of_bonding": 3, "is_polar": false, "nearest_neighbours_Å": {"Au–Sb": 3.05, "Ca–Au": 3.05}, "neighbours": {"Ca": "8 Au at 3.05 Å and 6 Sb at 3.53 Å", "Au": "4 Sb at 3.05 Å, 4 Ca at 3.05 Å and 6 Au at 3.53 Å", "Sb": "8 Au at 3.05 Å and 6 Ca at 3.53 Å"}, "lowest_mixture_of_other_formulas": [{"formula": "CaAuSb", "space_group": "P6_3mc", "share_of_atoms": 0.614, "formation_energy_eV_per_atom": -0.924, "structure_is_from": "OQMD"}, {"formula": "CaAu6", "space_group": "C2/c", "share_of_atoms": 0.318, "formation_energy_eV_per_atom": -0.388, "structure_is_from": "OQMD"}, {"formula": "AuSb2", "space_group": "Pa-3", "share_of_atoms": 0.068, "formation_energy_eV_per_atom": -0.059, "structure_is_from": "the Materials Project"}], "energy_above_that_mixture_meV_per_atom": 160}, "structure": {"cell": {"a": 7.054}, "sites": [["Ca", "4a", 0, 0, 0], ["Au", "8c", 0.25, 0.25, 0.25], ["Sb", "4b", 0.5, 0.5, 0.5]], "relaxed_in": "r²SCAN", "before_relaxation": {"source": "a calculated one from the Alexandria database", "space_group": "Fm-3m", "cell": {"a": 7.11}, "sites": [["Ca", "4a", 0, 0, 0], ["Au", "8c", 0.25, 0.25, 0.25], ["Sb", "4b", 0.5, 0.5, 0.5]]}}, "notes_on_the_results": {"notes": ["No lower state came from starting with parallel or opposed spins."]}, "run_times": {"relaxation_and_ground_state": ["The learned potential PET-MAD, first guess at the structure, which DFT may not use (4 atoms): 11 s on 4 vCPUs (AMD EPYC).", "Our DFT code, r²SCAN single point, 9 runs: from 2 s (4 atoms, 7×7×7 k-mesh, light settings) to 10 s (8 atoms, 256 k-points, spin-polarised, light settings) on 4 vCPUs, summing to 45 s.", "Our DFT code, r²SCAN relaxation, 2 runs (4 atoms): 4 s (432 k-points, 5 steps) and 7 s (13×13×13 k-mesh, 4 steps) on 4 vCPUs (AMD EPYC).", "Our DFT code, r²SCAN single point with band energies (4 atoms, 8×8×8 k-mesh, bands at 96 k-points): 9 s on 4 vCPUs (Intel Xeon).", "Our DFT code, r²SCAN single point with density of states (4 atoms, 12×12×12 k-mesh): 9 s on 4 vCPUs (Intel Xeon).", "Our DFT code, r²SCAN+SOC single point with density of states (4 atoms, 12×12×12 k-mesh): 7 s on 16 vCPUs (AMD EPYC).", "Together these used 7.5 vCPU-minutes."]}}